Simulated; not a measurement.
{"formula": "NH4GaF4", "space_group": "I4/mcm", "property": "spin–orbit splittings at the band edges", "method": {"name": "r²SCAN with spin–orbit coupling", "program": "dft", "known_error": "In our tests on 11 semiconductors with no atom heavier than tellurium, r²SCAN's split-off energies were typically 5% under the measured ones (in Carrier and Wei, arXiv:cond-mat/0403409), while its gaps are usually too narrow, and its spin splittings have had only one test against measurement (Sakano et al., arXiv:1205.3005)."}, "notes": ["The bands, and so the gap, were made self-consistent with spin–orbit coupling, with no atom moved.", "The crystal has an inversion, which with time reversal keeps every level twofold, so no band's spins are split.", "The remaining notes are on the crystal's structure and ground state.", "A real form can lie above another if it is made at high pressure or temperature. DFT can also misrank two forms, as r²SCAN puts rutile above anatase, and hcp Co above bcc.", "The gap in r²SCAN+rVV10 is typically 20 to 30% too narrow, by our tests."], "structure": {"cell": {"a": 5.218, "c": 12.646}, "sites": [["N", "4b", 0, 0.5, 0.25], ["H", "16l", 0.1123, 0.6123, 0.2026], ["Ga", "4c", 0, 0, 0], ["F", "8f", 0, 0, 0.1452], ["F", "8h", 0.1825, 0.6825, 0]], "relaxed_in": "r²SCAN+rVV10", "starting_structure": "a calculated one from the Materials Project"}, "values": {"r²SCAN_gap_without_the_coupling_eV": 6.45, "r²SCAN_gap_with_the_coupling_eV": 6.44, "valence_top_at": "Γ", "conduction_bottom_at": "Γ", "valence_spin_splitting_meV": 0, "valence_spin_splitting_coefficient_α_eV_Å": 0, "conduction_spin_splitting_meV": 0, "conduction_spin_splitting_coefficient_α_eV_Å": 0}, "ground_state": {"method": "r²SCAN+rVV10", "program": "dft", "energy_above_hull_meV_per_atom": 26, "magnetic_order": "none"}, "notes_on_the_results": {"notes": ["Without the coupling, the valence edge at Γ has three levels within 24 meV. With it, the second pair of levels there lies 15 meV lower than the first, and the third 47 meV lower. The closest fit to one threefold level has a split-off energy of 36 meV. That doesn't count as a value, since unrelated levels can fit so small an energy by chance.", "Without the coupling, the conduction edge isn't a threefold level that lies clear of the other bands, so it gets no split-off energy.", "The remaining notes are on the crystal's structure and ground state.", "The crystal lies 26 meV per atom above another structure of this formula, one built by analogy with a form of NH₄AlF₄, in space group P4_2/mbc."]}, "run_times": {"this_property": ["r²SCAN single point, 2 runs (20 atoms): 7 s (75 k-points) and 10 s (200 k-points) on 4 vCPUs (AMD EPYC).", "r²SCAN single point with band energies, 2 runs (20 atoms, 75 k-points): 7 s (bands at 10 k-points) and 10 s (bands at 38 k-points) on 4 vCPUs (AMD EPYC).", "r²SCAN+SOC single point with band energies (20 atoms, 75 k-points, with a search for the band edges over many further k-points): 11 s on 16 vCPUs (AMD EPYC).", "Together these used 5.2 vCPU-minutes."]}}